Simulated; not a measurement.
{"formula": "Sc2Ti2CBi2", "space_group": "I4/mmm", "property": "magnetic ground state among collinear orders", "method": {"name": "r²SCAN", "program": "dft", "known_error": "On metals with no moment on V to Ni or in an f shell in our tests, it told rightly whether a magnet has a net moment or is an antiferromagnet in 4 of 7, gave moments to 7 of 18 that have no magnetic order, and made weak magnets' moments several times too large. Its competing phases and elements may have used any of our builds. Put on one zero, their energies agreed within 0.13 meV per atom in nine of ten, but about one magnetic run in fifty ended in another state."}, "notes": ["The moments are spins alone, and a site's is that within a sphere whose radius is about 0.4 of its atom's shortest bond.", "The values with spin–orbit coupling rest on a further run, with no atom moved and the spins started along c. All the others leave it out."], "caution": "Some of these results are doubtful; see the notes after them.", "structure": {"cell": {"a": 4.31, "c": 14.97}, "sites": [["Sc", "4e", 0, 0, 0.1501], ["Ti", "4c", 0, 0.5, 0], ["C", "2a", 0, 0, 0], ["Bi", "4e", 0, 0, 0.3556]], "relaxed_in": "r²SCAN", "starting_structure": "a calculated one from the Alexandria database"}, "values": {"magnetic_order": "antiferromagnetic", "kind_of_order_is_decided_in_this_method": true, "net_moment_μB_per_formula_unit": 0.0, "site_moments_μB": {"Ti": [0.56, -0.56]}, "with_spin_orbit": {"sizes_of_spin_moments_μB": {"Ti": 0.57}}, "without_it_on_the_same_k_points": {"sizes_of_spin_moments_μB": {"Ti": 0.56}}, "list_of_orders": [{"order": "the ground state's order (spins opposed in half of the Ti–Ti pairs at 3.02 Å, all of the other Ti–Ti pairs at 4.27 Å and all of the Ti–Ti pairs at 7.52 Å)", "energy_meV_per_magnetic_atom": -26}, {"order": "spins opposed in half of the Ti–Ti pairs at 3.02 Å, all of the other Ti–Ti pairs at 4.27 Å and half of the Ti–Ti pairs at 7.52 Å", "energy_meV_per_magnetic_atom": -23}, {"order": "spins opposed in half of the Ti–Ti pairs at 3.02 Å, all of the other Ti–Ti pairs at 4.27 Å and none of the Ti–Ti pairs at 7.52 Å (0.4 μB on Ti)", "energy_meV_per_magnetic_atom": -20}, {"order": "no moments", "energy_meV_per_magnetic_atom": 0}]}, "ground_state": {"method": "r²SCAN", "program": "dft", "energy_above_hull_meV_per_atom": 88}, "notes_on_the_results": {"notes": ["By their coarse meshes of k-points, the list's energies can be several meV off.", "Spins are opposed in half of the Ti–Ti pairs at 3.05 Å and in all at 4.31 Å. Only some starts reach its moments, and DFT often gives such a metal moments that the real one lacks, so this one's may not be real.", "This is the lowest state found from 11 collinear starts. The list's distances and energies, per Ti, are from rougher runs with fewer k-points, on the structure relaxed from parallel spins. With the two compared states relaxed and with the full k-points, this state lies 35 meV per Ti below the state without moments. The list leaves out further states, from −17.8 up."]}}